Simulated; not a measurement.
{"formula": "Sc3Fe2RhGe3", "space_group": "Amm2", "property": "electric field gradients and quadrupole couplings", "method": {"name": "r²SCAN", "program": "dft", "known_error": "In our tests on 74 crystals, none a known magnet or with a U, 83 quadrupole couplings lay typically 10% from the measured ones, but small ones can be far off, and in four salts with nearly degenerate d orbitals Fe's Mössbauer splittings were mostly 1.6 to 3 times too large."}, "notes": ["The gradients are for atoms at rest. Vzz is the tensor's principal value of largest size. A coupling is the size of eQVzz/h, for the isotope's tabulated quadrupole moment Q (Stone, IAEA, INDC(NDS)-0833, 2021). A site's number counts its element's sites in the structure's order.", "The gradients are those of the magnetic state, whose order, uneven filling of the orbitals or slight distortion can give a site a gradient or an asymmetry that the structure's symmetry forbids. Where it makes a site's atoms differ, the largest is given. An NQR line leaves out the hyperfine field of that order, which would split it.", "The remaining notes are on the crystal's structure and ground state.", "r²SCAN puts the magnetic metals Cr, Fe and Co too low in energy beside many of their compounds, so one that has been made can seem unstable, most of all where that element is among its competing phases.", "r²SCAN can give a metal moments that are too large, or that the real one lacks, and can choose the wrong order."], "caution": "Some of these results are doubtful; see the notes after them.", "structure": {"cell": {"a": 3.813, "b": 11.516, "c": 6.661}, "sites": [["Sc", "2a", 0, 0, 0], ["Sc", "4d", 0, 0.2086, 0.3537], ["Fe", "4e", 0.5, 0.1225, 0.6907], ["Rh", "2b", 0.5, 0, 0.3284], ["Ge", "2a", 0, 0, 0.5782], ["Ge", "4e", 0.5, 0.1689, 0.0635]], "relaxed_in": "r²SCAN", "starting_structure": "a calculated one from the Open Quantum Materials Database"}, "values": {"sites": {"Sc1": {"Vzz_1e21_V_per_m2": 0.09, "asymmetry": 0.46, "Vzz_axis": "along c (towards a neighbouring Ge)", "isotope": "45Sc", "quadrupole_coupling_size_MHz": 0.486, "highest_NQR_line_MHz": 0.102}, "Sc2": {"Vzz_1e21_V_per_m2": 0.29, "asymmetry": 0.58, "Vzz_axis": "at 61° to its shortest bond (to Ge)", "isotope": "45Sc", "quadrupole_coupling_size_MHz": 1.55, "highest_NQR_line_MHz": 0.32}, "Fe": {"Vzz_1e21_V_per_m2": 5.97, "asymmetry": 0.41}, "Rh": {"Vzz_1e21_V_per_m2": -3.35, "asymmetry": 0.96}, "Ge1": {"Vzz_1e21_V_per_m2": -2.34, "asymmetry": 0.17, "isotope": "73Ge", "quadrupole_coupling_size_MHz": 11.1, "highest_NQR_line_MHz": 1.84}, "Ge2": {"Vzz_1e21_V_per_m2": -3.69, "asymmetry": 0.73, "isotope": "73Ge", "quadrupole_coupling_size_MHz": 17.5, "highest_NQR_line_MHz": 2.79}}}, "ground_state": {"method": "r²SCAN", "program": "dft", "energy_above_hull_meV_per_atom": 34, "magnetic_order": "antiferromagnetic"}, "notes_on_the_results": {"notes": ["At Fe, Rh, Ge1 and Ge2, a coarser mesh of k-points may change the gradient by up to a quarter, or by 0.04 × 10²¹ V/m² where it is small.", "Where the asymmetry is near 1, Vzz's sign and axis say little.", "The remaining notes are on the crystal's structure and ground state.", "Against the structure on which the magnetic orders were first compared, the lowest one's relaxation strains the crystal by up to 1.8% and shifts atoms by up to 0.12 Å."]}, "run_times": {"this_property": ["r²SCAN single point with electric field gradients, 2 runs (18 atoms, spin-polarised): 97 s (324 k-points) and 2.8 min (616 k-points) on 16 vCPUs (AMD EPYC)."]}}